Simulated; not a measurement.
{"step": "CH3OH* → CH2OH* + H*", "face": "NiAl(100)", "about": "Part of a network of reactions for the thermal atomic layer deposition of NiAl on itself. The slab was cut from the crystal at rev-vdW-DF2's lattice (a = 2.881 Å), and is 8.6 Å thick, with its lowest 57% of atoms held and Al outermost. In rev-vdW-DF2 its surface energy is 26% above that of the lowest face that was tried, (110), at chemical potentials midway between those of the film's equilibria with its two neighbouring solids. In rev-vdW-DF2's tests of this slab with Cl, CO and an adatom, a finer k-mesh than the energies' moved an energy of adsorption by up to 0.02 eV (1.4%), a wider cell (where the site was the same) by 0.007 eV (0.4%), and more held layers by 0.03 eV (1.9%), where the percentages are of those energies' mean size.", "method": "Plane-wave PAW DFT in our DFT code. rev-vdW-DF2 made the structures and vibrations, from starts that learned potentials proposed, and r²SCAN+rVV10, optB88-vdW and RPBE are single points on those structures. optB88-vdW is close kin to rev-vdW-DF2, so their agreement shows little, and RPBE has no dispersion, so it binds large fragments too weakly. A star marks what is adsorbed. Each fragment is alone in its cell on a clean face, where a film that grows is crowded and rough. Energies are electronic, with no zero-point energy unless they say so. The slab is Al48Ni36, with its lowest 48 atoms held, in a cell of 1.00 nm² by 25 Å, with a dipole correction. Its k-mesh is 2×2 shifted for structures and 3×3 shifted for energies, which are extrapolated from a Gaussian smearing of 0.2 eV. Each energy had a search for lower electronic states. rev-vdW-DF2's also tested for a magnet, and the other methods have spin only where it found one. Wavenumbers are with the slab held still, so by the reduced mass the stretch of a bond to one of its atoms is too low, by up to about half where that atom is much the lighter. Reactants and products are each at their lowest found, and apart, from runs that aren't among those timed here. Free molecules and solids were relaxed in rev-vdW-DF2 too, in cells and meshes of their own, and each method has one cutoff for them and the slab. Atoms count as bonded within 1.22 times the sum of their covalent radii plus 0.1 Å, and hollows of different stacking aren't told apart.", "search": "The learned potential PET-MAD began 18 scans and 40 guesses with the bonds half made, and refined the lowest, which it also tried at 24 other places. Another learned potential climbed from 32 copies of the lowest tops. DFT tried 2 of the lowest paths, and a lower one may exist. Moves between sites and conformers are taken to be faster than the step. One calculator jumped between all these structures, which is the likely cause of any warning on its trajectory's energy.", "known_errors": ["Against 15 barriers of small molecules on Ru, Rh, Ir and NiAl, derived from measurements (three are those of functionals that match molecular beams, one of them RPBE), the mean absolute error was 0.41 eV (46% of the mean size) in rev-vdW-DF2, 0.50 (55%) in r²SCAN+rVV10, 0.35 (39%) in optB88-vdW and 0.16 (18%) in RPBE. On average rev-vdW-DF2 put the 7 from the gas 0.56 eV (77%) too low, the 5 splittings on the surface 0.29 eV (31%) too low and the 3 recombinations 0.28 eV (22%) too high. In rev-vdW-DF2, 29 differences between them of over 0.2 eV (0.87 on average) were 58% off, and 86% had the right sign. So rev-vdW-DF2 missed our pass mark (0.2 eV and 25%, with differences under 50% off and 85% right in sign). RPBE met it. Trends between faces are barely tested. No measured case had a halogen, a precursor or a large ligand, or was on Mo or a silicide.", "A random 162 steps were searched again on PET-MAD alone, about three times as hard and from another seed. In rev-vdW-DF2 its top was over 0.1 eV lower (about 14% of a typical barrier) in 24, and that much higher in 11. Only 10 of the lower ones were converged saddles that lead to the products, and those were at most 0.5 eV lower.", "As a test of the program alone, VASP made r²SCAN+rVV10 single points on the same structures for 1099 steps of smaller fragments without spin. Its barriers differed from our DFT code's by a mean 0.004 eV (0.6% of their mean size), and by at most 0.03."], "outcome": "The top is a saddle that was converged on DFT's forces, with a negative curvature along its mode. DFT relaxations from its two sides gave the structures before and after it. Those could stop at 0.05 eV/Å, so either may be a shelf and no true minimum.", "top_above_the_reactants_eV": {"rev-vdW-DF2": 1.2, "r²SCAN+rVV10": 1.24, "optB88-vdW": 1.26, "RPBE": 1.37, "range": "0.17 eV, 13% of their mean size (0.06 eV without RPBE)"}, "top_above_the_free_molecule_eV": {"rev-vdW-DF2": 0.17, "r²SCAN+rVV10": 0.08, "optB88-vdW": 0.2, "RPBE": 0.85, "range": "0.77 eV, 237% of their mean size (0.12 eV without RPBE)", "signs": "agree"}, "reaction_energy_eV": {"rev-vdW-DF2": -0.63, "r²SCAN+rVV10": -0.72, "optB88-vdW": -0.71, "RPBE": -0.46, "range": "0.26 eV, 41% of their mean size (0.09 eV without RPBE)", "signs": "agree"}, "rates": {"about": "By transition-state theory, at kT/h over the highest in free energy of the top and the two sides, with no tunnelling, diffusion or count of equivalent paths. Where two fragments meet, a constant is per site, and is to be multiplied by both coverages. The adsorbate's atoms vibrate harmonically on a rigid slab, with imaginary modes and those under 50 cm⁻¹ raised to that, which understates the entropy of what is loosely bound.", "°C": [200, 300, 400], "forward": {"rev-vdW-DF2_zero_point_change_to_the_top_eV": -0.2, "rev-vdW-DF2_prefactor_over_the_top_at_300_°C_per_s": "4.4e+11", "log10_rate_constant_per_s": {"rev-vdW-DF2": [1.0, 2.9, 4.2], "r²SCAN+rVV10": [0.6, 2.5, 3.9], "optB88-vdW": [0.3, 2.3, 3.7], "RPBE": [-0.8, 1.4, 3.0], "range": [1.8, 1.5, 1.2], "range_without_RPBE": [0.7, 0.6, 0.5]}}, "backward": {"rev-vdW-DF2_zero_point_change_to_the_top_eV": -0.06, "rev-vdW-DF2_prefactor_over_the_top_at_300_°C_per_s": "3.6e+12", "log10_rate_constant_per_s": {"rev-vdW-DF2": [-6.3, -3.0, -0.7], "r²SCAN+rVV10": [-7.7, -4.1, -1.6], "optB88-vdW": [-7.8, -4.2, -1.7], "RPBE": [-6.3, -3.0, -0.7], "range": [1.5, 1.2, 1.0], "range_without_RPBE": [1.5, 1.2, 1.0]}}, "from_the_gas": {"about": "Of an ideal gas that is trapped at every collision, and then either leaves or takes this step, on 15 sites a nm².", "collisions_per_site_and_s_at_10_Pa": [14000.0, 13000.0, 12000.0], "log10_chance_per_collision": {"rev-vdW-DF2": [-4.8, -4.7, -4.6], "r²SCAN+rVV10": [-3.9, -4.0, -4.0], "optB88-vdW": [-5.2, -5.0, -4.8], "RPBE": [-12.1, -10.7, -9.7], "range": [8.2, 6.7, 5.7], "range_without_RPBE": [1.3, 1.0, 0.8]}}}, "in_rev-vdW-DF2": {"apart": {"CH3OH*": "O to 1 Al", "CH2OH*": "C to 1 Al; O to 1 Al", "H*": "H to 1 Al"}, "along_the_path": {"before": {"eV_against_the_top_on_the_structures_mesh": -1.25, "parting_C1–H4_Å": 1.1, "bonded": "O to 1 Al"}, "top": {"eV_against_the_top_on_the_structures_mesh": 0.0, "parting_C1–H4_Å": 1.47, "bonded": "C to 1 Al; H to 1 Al; O to 1 Al"}, "after": {"eV_against_the_top_on_the_structures_mesh": -1.77, "parting_C1–H4_Å": 3.12, "bonded": "C to 1 Al; H to 1 Al; O to 1 Al"}}, "at_the_top": {"bonds_to_the_slab_Å": {"C1–Al(s)": [2.29], "H4–Al(s)": [1.93], "O5–Al(s)": [2.02]}, "own_bonds_Å": {"C1–H2": 1.1, "C1–H3": 1.11, "C1–O5": 1.46, "O5–H6": 1.01}, "bader_charge_e": -0.88, "bader_charges_e": {"C1": 0.02, "H2": 0.06, "H3": 0.05, "H4": -0.32, "O5": -1.2, "H6": 0.5}, "work_function_eV": {"clean": 4.22, "with_it": 3.86}, "largest_move_of_a_slab_atom_Å": 0.14, "wavenumbers_cm-1": "1301i 152 161 230 291 367 605 619 859 888 1046 1074 1235 1287 1397 2827 3008 3025", "structure_Å": "C1 0.00 0.00 2.06; H2 -0.48 -0.14 3.04; H3 0.50 0.99 2.05; H4 -1.09 -0.70 1.37; O5 1.08 -0.97 1.89; H6 0.66 -1.88 1.95; Al(s) -0.69 0.54 -0.05; Al(s) 1.76 -1.01 -0.01"}}, "notes": ["No barrier was sought between the gas and its adsorbed state."], "run_times": ["a search for a fragment's poses with the learned potential PET-MAD (90 atoms): 236 s on 16 vCPUs (AMD EPYC).", "a search for a step's saddles with the learned potential PET-MAD (90 atoms): 960 s on 16 vCPUs (AMD EPYC).", "rev-vdW-DF2 search for a saddle and its ends in our DFT code, with the learned potential PET-MAD choosing the steps (90 atoms): 959 s on 16 vCPUs (Intel Xeon).", "rev-vdW-DF2 relaxation of a slab in our DFT code (84 atoms): 53 s on 16 vCPUs (Intel Xeon).", "rev-vdW-DF2 single point on a slab in our DFT code, with a search for lower electronic states, 3 runs (84 to 90 atoms): 25 to 774 s each on 16 vCPUs (AMD EPYC, Intel Xeon).", "r²SCAN+rVV10 single point on a slab in our DFT code, with a search for lower electronic states, 2 runs (84 to 90 atoms): 214 to 318 s each on 16 vCPUs (Intel Xeon).", "optB88-vdW single point on a slab in our DFT code, with a search for lower electronic states, 2 runs (84 to 90 atoms): 37 to 40 s each on 16 vCPUs (AMD EPYC).", "RPBE single point on a slab in our DFT code, with a search for lower electronic states, 2 runs (84 to 90 atoms): 35 to 58 s each on 16 vCPUs (AMD EPYC, Intel Xeon).", "searches for saddles and their ends with a learned potential, and not DFT (90 atoms): 31 s on one shared H100.", "rev-vdW-DF2 force constants of an adsorbate by finite differences in our DFT code (90 atoms): 439 s on 16 vCPUs (AMD EPYC)."]}